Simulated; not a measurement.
{"formula": "Zn7P10", "space_group": "Fdd2", "property": "band gap under pressure", "method": {"name": "r²SCAN, from cells of slightly less and more volume with the shape and atoms relaxed, at 0 K", "program": "dft", "known_error": "In our tests of r²SCAN on nine mostly stiff crystals without moments, the gap's dE/d ln V was on average 1.0 eV from the measured one and its dE/dP 7 meV per GPa, though a soft crystal's error per GPa can be many times that."}, "notes": ["The remaining notes are on the crystal's structure and ground state.", "The gap in r²SCAN is typically 20 to 30% too narrow, by our tests."], "caution": "Some of these results are doubtful; see the notes after them.", "structure": {"cell": {"a": 21.507, "b": 26.074, "c": 4.36}, "sites": [["Zn", "8a", 0, 0, 0], ["Zn", "16b", 0.0002, 0.2019, 0.4709], ["Zn", "16b", 0.1117, 0.2896, 0.6666], ["Zn", "16b", 0.1204, 0.4226, 0.2698], ["P", "16b", 0.036, 0.1376, 0.821], ["P", "16b", 0.0416, 0.0611, 0.6375], ["P", "16b", 0.0439, 0.4402, 0.8615], ["P", "16b", 0.0497, 0.3696, 0.5967], ["P", "16b", 0.0798, 0.2482, 0.2149]], "relaxed_in": "r²SCAN", "starting_structure": "a calculated one from the Materials Cloud three-dimensional crystals database, as copied in the data set Massive Atomic Diversity"}, "values": {"gap_slope_with_pressure_meV_per_GPa": 3.5, "gap_slope_with_log_volume_eV": -0.26, "least_direct_gap_slope_with_log_volume_eV": -0.9, "hydrostatic_bulk_modulus_GPa": 75.3}, "ground_state": {"method": "r²SCAN", "program": "dft", "energy_above_hull_meV_per_atom": 71, "band_gap_eV": 1.68, "magnetic_order": "none"}, "notes_on_the_results": {"notes": ["With 2% less and more volume (steps of 0.02 in ln V), and the shape and atoms relaxed, the pressure changes by +1.59 and −1.42 GPa, which is a bulk modulus of 75.3 GPa. Each 1% of volume changes a by 0.24%, b by 0.30% and c by 0.47%.", "The r²SCAN gap changes by +5 meV when squeezed and by −6 meV when stretched, so dE/d ln V is −0.26 eV and dE/dP is 3.5 meV per GPa.", "The least direct gap changes by +19 meV when squeezed and by −17 meV when stretched, so its dE/d ln V is −0.90 eV and its dE/dP is 12.0 meV per GPa.", "A slope of under 1 eV in the volume is within the method's error, so even its sign is unsure."]}, "run_times": {"this_property": ["r²SCAN relaxation in a fixed cell, 8 runs (34 atoms, 81 k-points): from 41 s (2 steps) to 1.8 min (6 steps) on 16 vCPUs (AMD EPYC), summing to 9.2 min.", "r²SCAN single point with band energies, 3 runs (34 atoms, bands at 19 k-points): from 21 s (24 k-points) to 33 s (20 k-points) on 16 vCPUs (AMD EPYC), summing to 76 s.", "Together these used 2.8 vCPU-hours."]}}